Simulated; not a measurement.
{"formula": "K3Np3SnS8", "space_group": "R-3m", "property": "band gap", "method": {"name": "HSE06, without phonons or spin–orbit coupling", "program": "dft", "known_error": "In our tests HSE06 left no gap in two magnets that are measured to have one of about 1 eV or more."}, "notes": ["The calculation keeps the crystal's symmetry, so it could miss a gap that needs orbitals or charges to order, or atoms to pair.", "The remaining notes are on the crystal's structure and ground state.", "A partly filled 5f shell has several states in r²SCAN, and a calculation can end in one that is up to 0.1 eV per atom above the lowest, with another gap and another ranking of the magnetic orders.", "The ground state's moments on neptunium are the spins alone, without the orbital moments that spin–orbit coupling brings. The real moments on neptunium, and their order, may be quite different, or they may vanish.", "r²SCAN+rVV10 can give a metal moments that are too large, or that the real one lacks, and can choose the wrong order."], "caution": "The crystal's structure or ground state is in some doubt; see the notes after the results.", "values": {"band_gap_eV": 0.0}, "structure": {"cell": {"a": 8.13, "c": 21.927}, "sites": [["K", "9d", 0.5, 0, 0.5], ["Np", "9e", 0.5, 0, 0], ["Sn", "3a", 0, 0, 0], ["S", "6c", 0, 0, 0.2647], ["S", "18h", 0.173, 0.827, 0.6012]], "relaxed_in": "r²SCAN+rVV10", "starting_structure": "a calculated one from the Alexandria database"}, "ground_state": {"method": "r²SCAN+rVV10", "program": "dft", "energy_above_hull_meV_per_atom": 38, "band_gap_eV": 0.0, "band_gap_with_spin_orbit_eV": 0.0, "magnetic_order": "ferromagnetic", "kind_of_order_is_decided_in_this_method": false}, "notes_on_the_results": {"notes": ["It isn't counted as a half-metal in HSE06: the minority spin has a gap of 1.69 eV, but the Fermi level lies at or beyond its upper edge.", "The remaining notes are on the crystal's structure and ground state.", "The magnetic order is undecided, since the lowest states are too close to rank with confidence.", "The ground state's Fermi level lies about 0.7 eV below a gap of about 0.5 eV, with 2 holes between them for every 15 atoms. r²SCAN puts the filled 5f levels of neptunium too high and the empty ones too low, which can close a gap, and then makes its magnetic order unreliable.", "Spin–orbit coupling takes the ground state's density of states at the Fermi level from 0.32 to 0.42 per eV per atom."]}, "run_times": {"this_property": ["HSE06 single point with band energies (15 atoms, 50 k-points, bands at 7 k-points, spin-polarised): 10 min on 16 vCPUs (AMD EPYC).", "HSE06 single point with band energies (15 atoms, 50 k-points, bands at 7 k-points, spin-polarised): 14 min on 32 vCPUs (Intel Xeon).", "PBEsol+U single point, 4 runs (15 atoms, 9 k-points, spin-polarised): 25 to 80 s each on 4 vCPUs (Intel Xeon), summing to 3.4 min.", "PBEsol+U search for the lowest filling of the orbitals (15 atoms, 9 k-points, spin-polarised, light settings): 3.8 min on 4 vCPUs (Intel Xeon).", "Together these used 10 vCPU-hours."]}}